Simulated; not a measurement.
{"formula": "IrPd3Ga4", "space_group": "R3", "property": "optical response and colour of a metal", "method": {"name": "r²SCAN", "program": "dft", "known_error": "In our tests on 21 metals, its reflectance near 633 nm missed the measured one by 4 percentage points in the median, but by 19 to 28 in copper, TiN and AuAl₂, and in an earlier test by 38 in VN."}, "notes": ["The spectrum is that of independent particles, without local fields or spin–orbit coupling. The free electrons' damping isn't calculated, but taken as 0.1 eV. The transitions between bands are smeared by 0.1 eV, and their lifetimes, which would smooth peaks and dips, are left out.", "A reflectance is a flat surface's at normal incidence, and the colour is that of its mirror reflection in daylight. They and ε are means over polarisations. The film is free-standing and has that mean ε, and the sunlight is AM1.5G. The sphere is far smaller than the wavelength, and a value for a range is a mean over photon energy. The dip is the lowest clear local minimum from 390 to 750 nm, and its place is only rough.", "The lowest plasmon is taken as the first energy at which ε₁ rises through zero with an ε₂ under 2, or under 5 if that zero is sharp. The strongest peak of energy loss can lie far higher. Over 8 eV ε₁ often grazes zero, so the plasmon can be many eV wide, and another zero could have counted. Its energy hasn't been tested against measurement."], "structure": {"cell": {"a": 6.981, "c": 8.32}, "sites": [["Ir", "3a", 0, 0, 0], ["Pd", "9b", 0.0238, 0.7678, 0.4738], ["Ga", "3a", 0, 0, 0.7007], ["Ga", "9b", 0.1058, 0.3901, 0.8995]], "relaxed_in": "r²SCAN", "starting_structure": "a guess, made by putting other elements into another crystal's structure, and relaxing or resizing it with learned potentials"}, "values": {"unscreened_plasma_energy_of_free_electrons_eV": 4.14, "least_unscreened_plasma_energy_over_polarisations_eV": 3.71, "polarisation_of_plasmon_and_onset": "along c", "lowest_plasmon_eV": 17.86, "interband_onset_eV": null, "reflectance_percent": {"450 nm": 49, "550 nm": 50, "633 nm": 48, "650 nm": 49}, "permittivity_at_633_nm": {"ε1": 4.3, "ε2": 17}, "dip_in_reflectance": {"wavelength_nm": 600, "reflectance_percent": 46}, "interband_ε2": {"0.5 eV": 56, "0.75 eV": 29, "1 eV": 16, "1.25 eV": 18, "1.5 eV": 19, "2 eV": 16, "3 eV": 16, "5 eV": 7.5}, "colour_CIELAB": {"L*": 75, "a*": -2, "b*": 0, "C*": 2}, "sunlight_absorbed_by_an_opaque_piece_percent": 47, "daylight_through_a_10_nm_film_percent": 24, "width_of_hyperbolic_range_eV": 0.0, "absorption_of_a_small_sphere_in_water_um2_per_um3": {"400 to 700 nm": 13, "700 to 1350 nm": 6.0}, "mean_interband_ε2_from_800_to_2500_nm": 25}, "ground_state": {"method": "r²SCAN", "program": "dft", "energy_above_hull_meV_per_atom": 4, "magnetic_order": "none"}, "notes_on_the_results": {"notes": ["The free electrons' plasma energy is 4.14 eV (3.7 across c and 4.9 along c). The plasmon is given for light polarised along c, where the crystal conducts best. That polarisation's ε₁ first rises through zero at 1.31 eV, but with an ε₂ of 19 that is too damped to count as a plasmon. The lowest zero that is sharp, or has little loss, is the plasmon at 17.86 eV.", "For light polarised along c, the ε₂ of the transitions between bands is already over 1 at 0.3 eV, the lowest energy that is looked at, so no onset is given. A clear window, in which it stays under 1 just above the plasmon, is looked for only where the plasmon lies under 5 eV.", "The absorption of a small sphere of it in water has no strong, clear peak between 0.5 and 5 eV, but rises to 52 μm² per μm³ by 5 eV. The sphere's plasmon needs ε₁ near −3.5 and a small ε₂.", "From 1.46 eV to 1.92 eV, ε₁ is negative for one polarisation and positive for another, and that is the widest of several such stretches. But to count as hyperbolic it has to be larger in size than ε₂ in both, and no such range is 0.05 eV wide. Within that stretch it comes nearest at 1.76 eV, where ε is 7.7 + 21i across c and −1.1 + 18i along c."]}, "run_times": {"this_property": ["r²SCAN single point with independent-particle optics (8 atoms, 648 k-points, 121 bands, k·p interpolation between the k-points): 2.0 min on 4 vCPUs (AMD EPYC)."]}}